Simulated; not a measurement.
{"formula": "Dy", "space_group": "Im-3m", "property": "optical response and colour of a metal", "method": {"name": "r²SCAN", "program": "our DFT code", "known_error": "In our tests on 21 metals, its reflectance near 633 nm missed the measured one by 4 percentage points in the median, but by 19 to 28 in copper, TiN and AuAl₂, and in an earlier test by 38 in VN."}, "notes": ["The spectrum is that of independent particles, without local fields or spin–orbit coupling. The free electrons' damping isn't calculated, but taken as 0.1 eV. The transitions between bands are smeared by 0.1 eV, and their lifetimes, which would smooth peaks and dips, are left out.", "A reflectance is a flat surface's at normal incidence, and the colour is that of its mirror reflection in daylight. They and ε are means over polarisations. The film is free-standing and has that mean ε, and the sunlight is AM1.5G. The sphere is far smaller than the wavelength, and a value for a range is a mean over photon energy. The dip is the lowest clear local minimum from 390 to 750 nm, and its place is only rough.", "The 4f electrons of Dy are held in the core, so every transition from or to them is missing.", "The lowest plasmon is taken as the first energy at which ε₁ rises through zero with an ε₂ under 2, or under 5 if that zero is sharp. The strongest peak of energy loss can lie far higher.", "The remaining notes are on the crystal's structure and ground state.", "Dy is calculated as trivalent, with its 4f electrons held in the core, so their moment and levels are left out. Its PAW file is pslibrary's, regenerated with an added f projector that was set by agreement with VASP."], "values": {"unscreened_plasma_energy_of_free_electrons_eV": 4.73, "lowest_plasmon_eV": 5.81, "interband_onset_eV": null, "reflectance_percent": {"450 nm": 49, "550 nm": 46, "633 nm": 44, "650 nm": 44}, "permittivity_at_633_nm": {"ε1": 1.6, "ε2": 13}, "dip_in_reflectance": {"wavelength_nm": 690, "reflectance_percent": 44}, "interband_ε2": {"0.5 eV": 19, "0.75 eV": 13, "1 eV": 13, "1.25 eV": 12, "1.5 eV": 11, "2 eV": 13, "3 eV": 13, "5 eV": 6.7}, "colour_CIELAB": {"L*": 73, "a*": 1, "b*": -4, "C*": 4}, "sunlight_absorbed_by_an_opaque_piece_percent": 45, "daylight_through_a_10_nm_film_percent": 32, "absorption_of_a_small_sphere_in_water_um2_per_um3": {"400 to 700 nm": 18, "700 to 1350 nm": 10}, "mean_interband_ε2_from_800_to_2500_nm": 13}, "structure": {"cell": {"a": 3.999}, "sites": [["Dy", "2a", 0, 0, 0]], "relaxed_in": "r²SCAN", "starting_structure": "a calculated one from the Materials Project"}, "ground_state": {"method": "r²SCAN", "program": "our DFT code", "energy_above_hull_meV_per_atom": 117, "magnetic_order_without_4f_moments": "none"}, "notes_on_the_results": {"notes": ["The mean ε₁ first rises through zero at 1.63 eV, but with an ε₂ of 12 that is too damped to count as a plasmon. The lowest zero that is sharp, or has little loss, is the plasmon at 5.81 eV.", "Up to 8 eV, the mean ε₂ of the transitions between bands has a local peak of 4.3 at 6.1 eV. It is already over 1 at 0.3 eV, the lowest energy that is looked at, so no onset is given. A clear window, in which it stays under 1 just above the plasmon, is looked for only where the plasmon lies under 5 eV.", "The absorption of a small sphere of it in water has no strong, clear peak between 0.5 and 5 eV, but rises to 79 μm² per μm³ by 5 eV. The sphere's plasmon needs ε₁ near −3.5 and a small ε₂.", "The remaining notes are on the crystal's structure and ground state.", "Another structure of this formula, a measured one (COD 9010993) in space group P6_3/mmc, lies 117 meV per atom below the crystal."]}, "run_times": {"this_property": ["Our DFT code, r²SCAN single point with independent-particle optics (1 atom, 13×13×13 k-mesh, 22 bands, k·p interpolation between the k-points): 15 s on 4 vCPUs (AMD EPYC)."]}}